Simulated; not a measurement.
{"property": "binding of a point defect to a dislocation", "host": "Ge", "host_structure": "diamond-cubic", "dislocation": "Lomer edge dislocation", "burgers_vector": "1/2⟨110⟩, 4.02 Å long", "line": "⟨110⟩", "glide_plane": "{001}", "form": "5/7 ring (rings as seen along the line)", "defect": "Fe in place of Ge", "series": ["Substitutes for Ge, and its vacancy, at the Lomer edge dislocation in Ge, by defect", "Fe in place of Ge at the dislocations of Ge, by dislocation", "Substitutional Fe at the Lomer edge dislocation in diamond-cubic elements, by host"], "definition": "The defect's energy in the perfect crystal less that at its best place found at the core, each over the same cell without it, so that a positive value means attraction. The defect is defined by the atoms added and removed, and may take any shape. The main value has the Fermi level 12% of the way up each method's own gap, which is about as near to the middle as the clean cores stay neutral in HSE06, and on each side the charge that HSE06 makes stable there, among those found. The cores' own bands keep their filling.", "cell": "A periodic cell of 560 atoms, 16.1 Å long along the line, has two straight dislocations of opposite sign. Each lies 20 Å from the nearest other, and the cell was strained to cancel its mean stress, except along the line. One dislocation takes the defect.", "method": "Plane-wave PAW DFT in our DFT code, at 0 K, with no vibrations or spin–orbit coupling. Every run has a cutoff of 330 eV (the middle of its fade, and below the program's default for many elements), with our DFT code's larger frozen core for Ge, and Gaussian smearing of 0.01 eV. r²SCAN relaxed the structures, at its own lattice. The values in HSE06 and a dielectric-dependent r²SCAN hybrid (5.6% exact exchange, which is 1/ε∞ in r²SCAN) are single points on those. Each supercell's energy follows our DFT code's search for lower electronic states, magnetic ones included. The reference is a perfect supercell of 576 atoms with the same length along the line. Forces are under 0.02 eV/Å, at the k-point (¼, ¼, ¼). Charged cells have Kumagai and Oba's correction, with r²SCAN's static permittivity (a mean of 17.7), and the two cells are aligned by the potential at the atoms farthest from the cores. A charge counts only where our own test finds its carriers bound to the defect, and not spread through the cell or along a core. A carrier that only a hybrid's own relaxation would trap is missed.", "search": "At the core the learned potential PET-OMat made 60 relaxations, from unlike sites and from random leaps. At each charge of the main search another learned potential relaxed 40 starts. DFT relaxed 20 structures: the lowest of those and some sites picked for their strain or bonding, and at other charges its own lowest and some with a bond opened, and some for their likeness to the crystal's best. The perfect crystal was searched likewise, with 5 in DFT.", "known_errors": "This kind of calculation missed its small check against measurements. In Si, r²SCAN binds neutral O 44% and neutral B 90% more strongly than measured, and neutral Au 53% more weakly, though measurements average over sites. A weaker check of sites, mostly against images of nitride alloys, passed with 9 of 10: in eight cases in GaN, AlN and diamond (four from one experiment) r²SCAN puts the solute on the observed side of the core, as its size alone would, and in GaN it picks the dislocation that gathers more Al, but not the one that gathers more Mg. Binding energies in other hosts, and the charge levels, are unchecked. In 15 repeats, a cell with 1.8 times the atoms changed r²SCAN's binding by 0.025 eV (3%) on average, and by up to 0.08 eV (20%) for a charged dopant in GaAs. In 5, a longer line changed it by 0.016 eV (1%) on average. In 29 random cases, two searches from different seeds, one twice as wide and neither with exchanges of atoms, gave main values within 0.05 eV in 25. For a vacancy and an interstitial in SiC they differed by 0.6 and 0.7 eV (19 and 66%). In 6 cases the energy at some charge differed by over 0.1 eV, so the other charges and the levels are less sure. On 67 bindings in 14 semiconductors, r²SCAN in VASP differed by 0.024 eV (2%) on average, and at most by 0.18 eV (43%), for Cu in InP. That leaves out five in which VASP ended in another spin state, and those in which it gave no value. In 58 tests of r²SCAN, PBEsol and RPBE on small cells, these settings gave forces within 0.5% of those at 600 eV with the default cores.", "doubts": ["Some of these results are doubtful; see the notes after them."], "charge": {"at_the_core": -2, "in_the_perfect_crystal": -1}, "binding_energy_eV": {"r²SCAN": 0.65, "HSE06": 0.92, "dielectric-dependent r²SCAN hybrid": 0.66}, "by_charge": {"+2": {"r²SCAN at the core": "leaves holes in a band", "r²SCAN in the perfect crystal": "leaves holes in a band"}, "0": {"r²SCAN at the core": "4 Ge at 2.42–2.49 Å, 4.0 μB", "r²SCAN in the perfect crystal": "4 Ge at 2.41–2.42 Å, 4.0 μB"}, "−1": {"r²SCAN at the core": "4 Ge at 2.35–2.46 Å, 3.0 μB, and metastable, as freeing carriers to a band gains 0.06 eV", "r²SCAN in the perfect crystal": "4 Ge at 2.41 Å, 5.0 μB"}, "−2": {"r²SCAN at the core": "4 Ge at 2.48–2.57 Å, 4.0 μB", "r²SCAN in the perfect crystal": "4 Ge at 2.37–2.38 Å, 4.0 μB, and metastable, as freeing carriers to a band gains 0.13 eV"}}, "charge_levels": {"about": "Transitions between the charges that count, in eV above the perfect crystal's valence edge, so with no shallow, hydrogen-like ones. HSE06 has only the charges that r²SCAN makes stable, or nearly so, in or near its gap, at the core or in the crystal. The core's are given only within the window in which the clean core stays neutral, as judged by the clean array's bands and by opening a bond to trap two carriers.", "HSE06": {"crystal's_gap": 0.77, "in_the_perfect_crystal": {"0/−1": 0.05, "−1/−2": 0.5}, "window": [0.05, 0.14], "at_the_core": "none found", "binding_eV_with_the_Fermi_level_at_the_window's_ends": [0.87, 0.96]}}, "structures_in_r²SCAN": {"about": "Of the main states. Atoms are given in Å from the guest, with z along the line, and at the core y normal to {001}. The crystal's nearest neighbours are 2.46 Å apart. A Löwdin charge depends on its basis, and suits only a comparison of the two places.", "clean_core": {"period_ang": 4.02, "in_8.03_ang_of_line": {"rings_of_3_4_5_or_7_atoms": {"5": 4, "7": 4}, "atoms_without_their_four_usual_neighbours": {}}, "shortest_and_longest_bonds_ang": {"Ge–Ge": [2.37, 2.69]}, "least_and_greatest_bond_angle_deg": [97, 129]}, "at_the_core": {"ang_from_the_core's_middle": 2.8, "side": "away from the extra half-plane (stretched)", "clean_site's_Voronoi_volume_percent_over_the_crystal's": 22.3, "clean_site's_neighbours": {"Ge": 4}, "electron's_potential_energy_at_the_clean_site_over_the_far_atoms'_eV": -0.31, "nearest_atoms": "4 Ge at 2.48–2.57 Å", "ang_off_its_site": 0.14, "host_atoms_that_moved_over_0.3_bonds": 0, "Lowdin_charge_e": 0.92, "moment_added_to_the_cell_muB": 4.0, "guest's_Hirshfeld_moment_muB": 3.34, "charge_correction_eV": 0.14, "atoms": ["Fe 0.00 0.00 0.00", "Ge 0.00 -1.64 1.86", "Ge -0.01 -1.64 -1.86", "Ge 2.32 1.10 0.00", "Ge -2.32 1.10 0.00", "Ge 0.00 -0.17 3.94", "Ge 0.00 -0.17 -3.94", "Ge 2.82 2.54 1.96", "Ge -2.82 2.53 -1.96", "Ge 2.82 2.54 -1.97", "Ge -2.82 2.53 1.96", "Ge 2.02 -3.20 -2.01", "Ge 2.02 -3.20 2.01", "Ge -2.02 -3.20 2.01", "Ge -2.02 -3.20 -2.01", "Ge 4.33 -0.35 0.00", "Ge -4.34 -0.35 0.00"]}, "in_the_perfect_crystal": {"nearest_atoms": "4 Ge at 2.41 Å", "ang_off_its_site": 0.01, "host_atoms_that_moved_over_0.3_bonds": 0, "Lowdin_charge_e": 1.01, "moment_added_to_the_cell_muB": 5.0, "guest's_Hirshfeld_moment_muB": 3.52, "charge_correction_eV": 0.04, "atoms": ["Fe 0.00 0.00 0.00", "Ge 1.14 -0.80 1.97", "Ge 1.14 -0.80 -1.96", "Ge -2.27 -0.80 0.00", "Ge 0.00 2.41 0.00", "Ge 0.02 -0.01 -4.00", "Ge 0.02 -0.01 4.00", "Ge -3.48 -0.01 -1.99", "Ge -1.14 3.28 -1.99", "Ge -2.33 -3.26 0.00", "Ge -3.48 -0.01 1.99", "Ge 1.17 -3.26 -2.02", "Ge 1.17 -3.26 2.02", "Ge -1.14 3.29 1.99", "Ge 3.47 -0.01 -2.02", "Ge 3.46 -0.01 2.02", "Ge 2.30 3.29 0.00"]}}, "notes_on_the_results": {"doubts": ["In r²SCAN the clean cell would itself take up charge at that Fermi level, so the neutral line isn't the true reference there.", "Our DFT code warned of gap_may_close in HSE06 and the dielectric-dependent r²SCAN hybrid.", "So whatever happens over about 5 Å from a core may owe more to the cell than to a lone dislocation."]}, "run_times": ["r²SCAN relaxation of the host alone in the dipole's cell, with a search for lower electronic states, in our DFT code (560 atoms): 370 s on 32 vCPUs (AMD EPYC).", "a search of a defect's sites and shapes, with the learned potential PET-OMat, 2 runs (560 to 576 atoms): 222 to 801 s each on 16 vCPUs (AMD EPYC).", "r²SCAN relaxation of the defect in the dipole's cell, with a search for lower electronic states, in our DFT code, 20 runs (560 atoms): 61 to 141 s each on one H100.", "relaxations with a learned potential, and not DFT, 8 runs (560 to 576 atoms): 5 to 9 s each on one shared H100.", "HSE06 single point of the defect in the dipole's cell, with a search for lower electronic states, in our DFT code, 4 runs (560 atoms): 212 to 405 s each on one H100.", "HSE06 single point of the host alone in the dipole's cell, with a search for lower electronic states, in our DFT code (560 atoms): 45 s on one H200.", "r²SCAN relaxation of carriers that the clean core traps, in the dipole's cell, with a search for lower electronic states, in our DFT code, 2 runs (560 atoms): 383 to 656 s each on 32 vCPUs (AMD EPYC).", "dielectric-dependent r²SCAN hybrid single point of the defect in the dipole's cell, with a search for lower electronic states, in our DFT code (560 atoms): 244 s on one H100.", "dielectric-dependent r²SCAN hybrid single point of the host alone in the dipole's cell, with a search for lower electronic states, in our DFT code (560 atoms): 55 s on one H200.", "r²SCAN relaxation of the host alone in the perfect supercell, with a search for lower electronic states, in our DFT code (576 atoms): 359 s on 32 vCPUs (AMD EPYC).", "r²SCAN relaxation of the defect in the perfect supercell, with a search for lower electronic states, in our DFT code, 5 runs (576 atoms): 58 to 198 s each on one H100.", "HSE06 single point of the defect in the perfect supercell, with a search for lower electronic states, in our DFT code, 3 runs (576 atoms): 164 to 348 s each on one H100.", "HSE06 single point of the host alone in the perfect supercell, with a search for lower electronic states, in our DFT code (576 atoms): 46 s on one H200.", "dielectric-dependent r²SCAN hybrid single point of the defect in the perfect supercell, with a search for lower electronic states, in our DFT code (576 atoms): 175 s on one H100.", "dielectric-dependent r²SCAN hybrid single point of the host alone in the perfect supercell, with a search for lower electronic states, in our DFT code (576 atoms): 62 s on one H200."]}